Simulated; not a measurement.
{"formula": "Zr2Sb", "space_group": "I4/mmm", "property": "orbital make-up of the electronic states", "method": {"name": "r²SCAN, with Löwdin's projections of the states", "program": "our DFT code", "known_error": "In our tests on 61 crystals, our DFT code and VASP agreed within 0.05 eV on a centre and 1 point on a share nine times in ten, but another choice of orbitals often changes a share by 10 to 60% of itself, and typically moves a centre by 0.1 eV, or by 0.3 for an early metal's d and 0.7 for a metal's p."}, "notes": ["Our DFT code projects the states on free atoms' orbitals, made orthogonal by Löwdin's method, and our own script averages over energy, so counts and shares are approximate.", "A shell's centre is the mean energy of the middle 80% of its filled states, over all its element's atoms, and its marks are the means around their 10% and 90% points. Its count includes its share of the bonds, so a formally empty shell has one too.", "Energies are from the Fermi level, and states are counted down to −17 eV. A shell may have gaps between its marks, so its centre is a mean and needn't be a level. Weight in a distant band can pull a mark far out, and the centre too.", "Densities of states are of both spins, and are converged to about 5%, except beside narrow peaks and in dips. Those at the Fermi level are averaged over about 0.1 eV, so beside a steep edge they take in its tail.", "The rest of the states lies in shells that aren't named, such as most elements' outer s, or in no orbital, as between the atoms. Most metals' empty p shells aren't projected on, so their neighbours' counts and shares take in part of that weight.", "These states are calculated without spin–orbit coupling, which would split Sb 5p."], "structure": {"cell": {"a": 4.134, "c": 15.932}, "sites": [["Zr", "4c", 0, 0.5, 0], ["Zr", "4e", 0, 0, 0.177], ["Sb", "4e", 0, 0, 0.3615]], "relaxed_in": "r²SCAN", "starting_structure": "a calculated one from the Materials Project"}, "values": {"filled_shells": {"Zr 4d": {"electrons_per_atom": 3.2, "centre_eV": -1.82, "lower_mark_eV": -5.2, "upper_mark_eV": -0.3}, "Sb 5s": {"electrons_per_atom": 1.4, "centre_eV": -10.38, "lower_mark_eV": -10.9, "upper_mark_eV": -9.1}, "Sb 5p": {"electrons_per_atom": 3.6, "centre_eV": -3.76, "lower_mark_eV": -5.1, "upper_mark_eV": -2.4}}, "states_at_the_fermi_level_per_eV_per_atom": 0.64, "mean_states_per_eV_per_atom_in_ranges_from_the_fermi_level": {"−1.5 to 0 eV": 0.89, "−0.3 to 0 eV": 0.76, "0 to 0.3 eV": 0.56, "0 to 1.5 eV": 0.69}, "shares_at_the_fermi_level_percent": {"Zr 4d": 84, "Sb 5p": 5, "the rest": 11}, "states_at_the_fermi_level_per_eV_per_atom_of_its_element": {"Zr 4d": 0.8, "Sb 5s": 0.008, "Sb 5p": 0.098}}, "ground_state": {"method": "r²SCAN", "program": "our DFT code", "energy_above_hull_meV_per_atom": 0, "magnetic_order": "none"}, "notes_on_the_results": {"notes": ["Within 1.5 eV of the Fermi level the density of states, per eV and atom and averaged over about 0.1 eV, is highest (1.41) at −1.15 eV. It stays above half of that from −1.58 to −0.53 eV. Within 1.5 eV of the Fermi level it is lowest (0.51) at +0.30 eV."]}, "run_times": {"this_property": ["Our DFT code, r²SCAN single point with density of states (6 atoms, 9×9×9 k-mesh, 16×16×16 k-mesh for the density of states): 8 s on 16 vCPUs (AMD EPYC)."]}}